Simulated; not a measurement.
{"formula": "AgZn3GaS5", "space_group": "P1", "property": "point defect", "of": {"defect": "interstitial H"}, "method": {"name": "HSE06 supercell at one k-point, with the atoms held where r²SCAN left them after a search in PBEsol, and corrected for its size", "program": "VASP 6.6.1, with our DFT code for the band gap and the permittivities, and pydefect 0.10.1 for the correction", "known_error": "Hydrogen's levels were 0.09 eV from measured ones on average in eight semiconductors."}, "notes": ["Charges from +1 to −1 were calculated, in a supercell of 80 atoms whose images lie 12.0 Å apart. There, at one mean-value k-point, away from Γ, VASP relaxed twelve defect structures with PBEsol, and then, with r²SCAN, the best at each charge that the defect held. A relaxation stops, often at its first step in the second functional, once it is predicted to gain under 4 meV more in the first or 8 meV in the second, and that gain is counted. One that runs out of steps may have up to 50 meV left. The size correction (after Kumagai and Oba) uses a static permittivity of 8.5 to 8.9 by axis.", "Only its likeliest places were calculated, so a lower one may have been missed. Only the nearest neighbours are listed, so longer bonds may be left out.", "The remaining notes are on the crystal's structure and ground state.", "r²SCAN puts Cu's and Ag's filled d levels too high, so such a compound's gap is typically 0.6 to 1.1 eV too narrow, and can close."], "caution": "Some of these results are doubtful; see the notes after them.", "values": {"host_band_gap_eV": 2.85, "stable_charges": [1, -1], "transition_levels": [{"charges": "+1/-1", "above_valence_band_eV": 1.89, "below_conduction_band_eV": 0.97}]}, "structure": {"cell": {"a": 6.339, "b": 6.667, "c": 10.193, "alpha": 70.97, "beta": 90, "gamma": 89.96}, "sites": [["Ag", "1a", 0, 0, 0], ["Ag", "1a", 0.4981, 0.1329, 0.4015], ["Zn", "1a", 0.0056, 0.7866, 0.407], ["Zn", "1a", 0.0064, 0.4077, 0.1982], ["Zn", "1a", 0.497, 0.3434, 0.9973], ["Zn", "1a", 0.5087, 0.9243, 0.8072], ["Zn", "1a", 0.512, 0.5241, 0.6027], ["Zn", "1a", 1.0029, 0.596, 0.8029], ["Ga", "1a", 0.0052, 0.1915, 0.6002], ["Ga", "1a", 0.5057, 0.7268, 0.2027], ["S", "1a", 0.1007, 0.1283, 0.4016], ["S", "1a", 0.1356, 0.5154, 0.6051], ["S", "1a", 0.1349, 0.3567, 1.0011], ["S", "1a", 0.1393, 0.9303, 0.784], ["S", "1a", 0.1457, 0.7206, 0.2161], ["S", "1a", 0.6025, 0.9985, 0.0085], ["S", "1a", 0.6338, 0.6, 0.7976], ["S", "1a", 0.6369, 0.7737, 0.4], ["S", "1a", 0.6377, 0.4181, 0.1877], ["S", "1a", 0.6456, 0.1926, 0.6179]], "relaxed_in": "r²SCAN", "starting_structure": "a calculated one from the Materials Project"}, "ground_state": {"method": "r²SCAN", "program": "our DFT code", "energy_above_hull_meV_per_atom": 13, "magnetic_order": "none"}, "notes_on_the_results": {"notes": ["VASP then ran HSE06 on four of the defect's structures and on the perfect cell, with the atoms held. Those are the states that were stable in r²SCAN or might become so, and the hybrid hasn't tested any other charge. The valence-band top is the perfect cell's highest level, moved by r²SCAN's step from its k-point to the true top, and the gap of 2.9 eV is HSE06's by our DFT code.", "As the Fermi level rises through the gap, the defect's charge goes from +1 to −1. (+1/−1) lies 1.89 eV above the valence-band top and 0.97 eV below the conduction-band bottom. It takes more than one electron at once (negative U), and there the charge 0 lies 0.93 eV higher by a hydrogen-like estimate.", "Counting from the valence-band top, the study from r²SCAN's energies, in the same gap, has (+1/−1) at 1.81 eV.", "At a charge of +1, it has 1 S at 1.39 Å. At a charge of −1, it has 1 Ga at 1.62 Å.", "HSE06 often makes so wide a gap too narrow, by a few tenths of an eV or, in the widest, by over 2 eV, so levels may lie further from one edge or both than is given, and one just inside the true gap may be missed."]}, "run_times": {"this_property": ["Our DFT code, r²SCAN single point (20 atoms, 24 k-points): 15 s on 4 vCPUs (AMD EPYC 9R45).", "Our DFT code, HSE06 single point (20 atoms, 24 k-points): 3.4 min on 16 vCPUs (AMD EPYC).", "Our DFT code, r²SCAN single point with band energies (20 atoms, 75 k-points, bands at 4 k-points): 51 s on 4 vCPUs (AMD EPYC 9R45).", "Our DFT code, r²SCAN DFPT Γ-point phonons, permittivity and Born charges with their ground state (20 atoms, 36 k-points, further k-points of its own for the field's response): 3.8 min on 16 vCPUs (AMD EPYC).", "pydefect, finite-size charge corrections, 20 runs: 2 to 4 s each on 4 vCPUs, summing to 47 s.", "Its runs, timed or not, include those on the perfect crystal, and the semilocal search for the defect's structures."]}}